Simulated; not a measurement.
{"formula": "Y7Rh20B14", "space_group": "Fmmm", "property": "relaxed structure and formation energy", "method": {"name": "r²SCAN", "program": "dft", "known_error": "On alloys and other crystals with few anions or none in our tests, it missed measured formation enthalpies by 0.05 eV per atom and volumes by 1.5% on average. Its competing phases and elements may have used any of our builds. Put on one zero, their energies agreed within 0.13 meV per atom in nine of ten, but about one magnetic run in fifty ended in another state."}, "notes": ["A learned potential took the relaxation's first steps, and DFT finished it. No distortion of lower symmetry was looked for, except any that an order of spins or orbitals brings, so the crystal may be unstable against one.", "The hull is built from a list of measured and predicted phases of these elements, in the same method. Most of those were relaxed by a learned potential and then loosely by DFT, which in a few left the potential's cell as it was.", "In our tests the cohesive energies of 22 transition metals missed by 0.4 eV per atom on average, and a compound carries its elements' errors in proportion.", "The states at the Fermi level are averaged over about 0.1 eV.", "A label such as Y1 counts that element's sites, in the structure's order.", "The formation energy is relative to hcp Y (ferromagnetic in r²SCAN, unlike the real metal; the moments lower that metal by about 40 meV per Y atom), fcc Rh and α-rhombohedral B.", "Our list of phases has no other structure of this formula, so none was compared."], "structure": {"cell": {"a": 5.415, "b": 9.406, "c": 42.416}, "sites": [["Y", "4a", 0, 0, 0], ["Y", "8i", 0, 0, 0.0731], ["Y", "8i", 0, 0, 0.1461], ["Y", "8i", 0, 0, 0.2201], ["Rh", "8f", 0.25, 0.25, 0.25], ["Rh", "8i", 0, 0, 0.3188], ["Rh", "8i", 0, 0, 0.3902], ["Rh", "8i", 0, 0, 0.4632], ["Rh", "16j", 0.25, 0.25, 0.0367], ["Rh", "16j", 0.25, 0.25, 0.1099], ["Rh", "16j", 0.25, 0.25, 0.1824], ["B", "8h", 0, 0.3333, 0], ["B", "16m", 0, 0.1543, 0.2821], ["B", "16m", 0, 0.1669, 0.4269], ["B", "16m", 0, 0.1692, 0.3543]], "relaxed_in": "r²SCAN", "before_relaxation": {"source": "a guess, made by putting other elements into another crystal's structure, and relaxing or resizing it with learned potentials", "space_group": "Fmmm", "cell": {"a": 5.444, "b": 9.502, "c": 41.652}, "sites": [["Y", "4a", 0, 0, 0], ["Y", "8i", 0, 0, 0.0729], ["Y", "8i", 0, 0, 0.1462], ["Y", "8i", 0, 0, 0.2207], ["Rh", "8f", 0.25, 0.25, 0.25], ["Rh", "8i", 0, 0, 0.3195], ["Rh", "8i", 0, 0, 0.3915], ["Rh", "8i", 0, 0, 0.464], ["Rh", "16j", 0.25, 0.25, 0.0365], ["Rh", "16j", 0.25, 0.25, 0.1091], ["Rh", "16j", 0.25, 0.25, 0.1814], ["B", "8h", 0, 0.3329, 0], ["B", "16m", 0, 0.1532, 0.2823], ["B", "16m", 0, 0.1655, 0.4274], ["B", "16m", 0, 0.1685, 0.3549]]}}, "values": {"formation_energy_eV_per_atom": -0.775, "energy_above_hull_meV_per_atom": 4, "cohesive_energy_eV_per_atom": 6.25, "band_gap_eV": 0.0, "states_at_fermi_level_per_eV_per_atom": 0.35, "unenhanced_sommerfeld_coefficient_mJ_per_K2_per_mol_of_atoms": 0.84, "density_g_per_cm3": 8.71, "volume_Å3_per_atom": 13.17, "magnetic_order": "none", "dimensions_of_bonding": 3, "is_polar": false, "nearest_neighbours_Å": {"Rh–B": 2.12, "Y–Rh": 2.99}, "neighbours": {"Y1, Y2 and Y3": "2 Y at 3.10 to 3.14 Å, 12 Rh at 3.09 to 3.13 Å and 6 B at 3.11 to 3.14 Å", "Y4": "10 Rh (4 at 2.99, 4 at 3.15 and 2 at 3.17 Å), 8 B (2 at 3.00, 4 at 3.07 and 2 at 3.25 Å) and 1 Y at 3.14 Å", "Rh1": "4 B at 2.12 Å, 4 Rh (2 at 2.71 and 2 at 2.87 Å) and 4 Y at 2.99 Å", "Rh2": "4 B (2 at 2.13 and 2 at 2.19 Å), 5 Rh (4 at 2.71 and 1 at 3.03 Å) and 4 Y (2 at 3.09 and 2 at 3.17 Å)", "Rh3 and Rh7": "4 B at 2.20 to 2.22 Å, 6 Rh at 2.71 to 3.10 Å and 4 Y at 3.11 to 3.15 Å", "Rh4, Rh5 and Rh6": "4 B at 2.17 to 2.21 Å, 6 Rh (4 at 2.71 and 2 at 3.08 to 3.12 Å) and 4 Y at 3.11 to 3.13 Å", "B1, B3 and B4": "6 Rh at 2.17 to 2.21 Å and 3 Y at 3.11 to 3.14 Å", "B2": "5 Rh (2 at 2.12, 1 at 2.13 and 2 at 2.22 Å) and 4 Y (1 at 3.00, 2 at 3.07 and 1 at 3.25 Å)"}, "lowest_mixture_of_other_formulas": [{"formula": "Y3Rh8B6", "space_group": "Fmmm", "share_of_atoms": 0.797, "formation_energy_eV_per_atom": -0.787, "structure_is_from": "our own calculations"}, {"formula": "Y2Rh9B6", "space_group": "P6/mmm", "share_of_atoms": 0.128, "formation_energy_eV_per_atom": -0.702, "structure_is_from": "the Materials Project"}, {"formula": "YRh3B", "space_group": "Pm-3m", "share_of_atoms": 0.075, "formation_energy_eV_per_atom": -0.828, "structure_is_from": "the Materials Project"}], "energy_above_that_mixture_meV_per_atom": 4}, "notes_on_the_results": {"notes": ["The relaxed crystal is itself among the listed phases, one built by analogy with a form of Ca₇Rh₂₀B₁₄.", "No lower state came from starting with parallel spins."]}, "run_times": {"relaxation_and_ground_state": ["The learned potential PET-MAD, first guess at the structure, which DFT may not use (41 atoms): 16 s on 4 vCPUs (Intel Xeon).", "r²SCAN single point, 5 runs (41 atoms): from 15 s (25 k-points, spin-polarised) to 52 s (120 k-points, spin-polarised, light settings) on 16 vCPUs, summing to 2.7 min.", "r²SCAN relaxation (41 atoms, 120 k-points, 7 steps): 56 s on 16 vCPUs (Intel Xeon).", "r²SCAN single point with band energies (41 atoms, 120 k-points, bands at 110 k-points): 36 s on 16 vCPUs (AMD EPYC).", "Together these used 69 vCPU-minutes."]}}